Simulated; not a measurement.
{"step": "cyclo[C(CHCH2)CHCHCHCHCH]* + O* → cyclo[C(CHCH)CHCHCHCHCH]* + OH*", "face": "Mo(321)", "about": "Part of a network of reactions for the thermal atomic layer deposition of Mo on itself. The slab was cut from the crystal at rev-vdW-DF2's lattice (a = 3.149 Å), and is 8.2 Å thick, with its lowest 45% of atoms held. It has narrow (110) terraces, between close-packed steps. In rev-vdW-DF2's tests of this slab with Cl, CO and an adatom, a finer k-mesh than the energies' moved an energy of adsorption by up to 0.02 eV (0.9%), a wider cell (where the site was the same) by 0.010 eV (0.5%), and more held layers by 0.007 eV (0.4%), where the percentages are of those energies' mean size.", "method": "Plane-wave PAW DFT in our DFT code. rev-vdW-DF2 made the structures and vibrations, from starts that learned potentials proposed, and r²SCAN+rVV10, optB88-vdW and RPBE are single points on those structures. optB88-vdW is close kin to rev-vdW-DF2, so their agreement shows little, and RPBE has no dispersion, so it binds large fragments too weakly. A star marks what is adsorbed. Each fragment is alone in its cell on a clean face, where a film that grows is crowded and rough. Energies are electronic, with no zero-point energy unless they say so. The slab is Mo66, with its lowest 30 atoms held, in a cell of 1.11 nm² by 25 Å, with a dipole correction. Its k-mesh is 2×2 shifted for structures and 3×3 for energies, which are extrapolated from a Gaussian smearing of 0.2 eV. Each energy had a search for lower electronic states. rev-vdW-DF2's also tested for a magnet, and the other methods have spin only where it found one. Wavenumbers are with the slab held still, so by the reduced mass the stretch of a bond to one of its atoms is too low, by up to about half where that atom is much the lighter. Reactants and products are each at their lowest found, and apart, from runs that aren't among those timed here. Atoms count as bonded within 1.22 times the sum of their covalent radii plus 0.1 Å, and hollows of different stacking aren't told apart.", "search": "The learned potential PET-MAD began 18 scans and 40 guesses with the bonds half made, and refined the lowest, which it also tried at 24 other places. Another learned potential climbed from 32 copies of the lowest tops. DFT tried 2 of the lowest paths, and a lower one may exist. Moves between sites and conformers are taken to be faster than the step. One calculator jumped between all these structures, which is the likely cause of any warning on its trajectory's energy.", "known_errors": ["Against 15 barriers of small molecules on Ru, Rh, Ir and NiAl, derived from measurements (three are those of functionals that match molecular beams, one of them RPBE), the mean absolute error was 0.41 eV (46% of the mean size) in rev-vdW-DF2, 0.50 (55%) in r²SCAN+rVV10, 0.35 (39%) in optB88-vdW and 0.16 (18%) in RPBE. On average rev-vdW-DF2 put the 7 from the gas 0.56 eV (77%) too low, the 5 splittings on the surface 0.29 eV (31%) too low and the 3 recombinations 0.28 eV (22%) too high. In rev-vdW-DF2, 29 differences between them of over 0.2 eV (0.87 on average) were 58% off, and 86% had the right sign. So rev-vdW-DF2 missed our pass mark (0.2 eV and 25%, with differences under 50% off and 85% right in sign). RPBE met it. Trends between faces are barely tested. No measured case had a halogen, a precursor or a large ligand, or was on Mo or a silicide.", "A random 162 steps were searched again on PET-MAD alone, about three times as hard and from another seed. In rev-vdW-DF2 its top was over 0.1 eV lower (about 14% of a typical barrier) in 24, and that much higher in 11. Only 10 of the lower ones were converged saddles that lead to the products, and those were at most 0.5 eV lower.", "As a test of the program alone, VASP made r²SCAN+rVV10 single points on the same structures for 1099 steps of smaller fragments without spin. Its barriers differed from our DFT code's by a mean 0.004 eV (0.6% of their mean size), and by at most 0.03."], "outcome": "The top is a saddle that was converged on DFT's forces, with a negative curvature along its mode. DFT relaxations from its two sides gave the structures before and after it. Those could stop at 0.05 eV/Å, so either may be a shelf and no true minimum.", "top_above_the_reactants_eV": {"rev-vdW-DF2": 1.44, "r²SCAN+rVV10": 1.48, "optB88-vdW": 1.56, "RPBE": 1.62, "range": "0.18 eV, 12% of their mean size (0.12 eV without RPBE)"}, "reaction_energy_eV": {"rev-vdW-DF2": 0.54, "r²SCAN+rVV10": 0.54, "optB88-vdW": 0.59, "RPBE": 0.5, "range": "0.09 eV, 17% of their mean size (0.05 eV without RPBE)", "signs": "agree"}, "rates": {"about": "By transition-state theory, at kT/h over the highest in free energy of the top and the two sides, with no tunnelling, diffusion or count of equivalent paths. Where two fragments meet, a constant is per site, and is to be multiplied by both coverages. The adsorbate's atoms vibrate harmonically on a rigid slab, with imaginary modes and those under 50 cm⁻¹ raised to that, which understates the entropy of what is loosely bound.", "°C": [200, 300, 400], "forward": {"rev-vdW-DF2_zero_point_change_to_the_top_eV": -0.15, "rev-vdW-DF2_prefactor_over_the_top_at_300_°C_per_s": "7.9e+12", "log10_rate_constant_per_s": {"rev-vdW-DF2": [-0.9, 1.6, 3.3], "r²SCAN+rVV10": [-1.3, 1.2, 3.0], "optB88-vdW": [-2.1, 0.6, 2.4], "RPBE": [-2.8, 0.0, 2.0], "range": [1.9, 1.6, 1.3], "range_without_RPBE": [1.2, 1.0, 0.9]}}, "backward": {"rev-vdW-DF2_zero_point_change_to_the_top_eV": -0.1, "rev-vdW-DF2_prefactor_over_the_top_at_300_°C_per_s": "2.3e+12", "log10_rate_constant_per_s": {"rev-vdW-DF2": [3.9, 5.4, 6.4], "r²SCAN+rVV10": [3.4, 5.0, 6.1], "optB88-vdW": [3.2, 4.8, 5.9], "RPBE": [1.6, 3.5, 4.8], "range": [2.3, 1.9, 1.6], "range_without_RPBE": [0.7, 0.6, 0.5]}}}, "in_rev-vdW-DF2": {"apart": {"cyclo[C(CHCH2)CHCHCHCHCH]*": "C to 2 Mo (×4); C to 1 Mo (×4)", "O*": "O to 3 Mo", "cyclo[C(CHCH)CHCHCHCHCH]*": "C to 3 Mo; C to 2 Mo (×3); C to 1 Mo (×4)", "OH*": "O to 2 Mo"}, "along_the_path": {"before": {"eV_against_the_top_on_the_structures_mesh": -1.21, "parting_C1–H2_Å": 1.11, "forming_H2–O17_Å": 2.33, "bonded": "C to 3 Mo (×3); H to 1 Mo; C to 1 Mo (×3); C to 2 Mo (×2); O to 2 Mo"}, "top": {"eV_against_the_top_on_the_structures_mesh": 0.0, "parting_C1–H2_Å": 1.57, "forming_H2–O17_Å": 1.23, "bonded": "C to 3 Mo; H to 1 Mo (×2); C to 2 Mo (×4); C to 1 Mo (×3); O to 2 Mo"}, "after": {"eV_against_the_top_on_the_structures_mesh": -0.72, "parting_C1–H2_Å": 3.18, "forming_H2–O17_Å": 0.97, "bonded": "C to 3 Mo; H to 1 Mo; C to 2 Mo (×4); C to 1 Mo (×3); O to 2 Mo"}}, "at_the_top": {"bonds_to_the_slab_Å": {"C1–Mo(s)": [2.2, 2.35, 2.5], "H2–Mo(s)": [1.97], "H3–Mo(s)": [2.1], "C4–Mo(s)": [2.41, 2.63], "C6–Mo(s)": [2.18], "C7–Mo(s)": [2.51, 2.61], "C9–Mo(s)": [2.21], "C11–Mo(s)": [2.45, 2.52], "C13–Mo(s)": [2.38], "C15–Mo(s)": [2.51, 2.66], "O17–Mo(s)": [2.0, 2.11]}, "own_bonds_Å": {"C1–H3": 1.15, "C1–C4": 1.49, "C4–C6": 1.47, "C6–C7": 1.47, "C7–C9": 1.44, "C9–C11": 1.45, "C11–C13": 1.48, "C6–C15": 1.46, "C13–C15": 1.44, "H2–O17": 1.23}, "bader_charge_e": -2.49, "bader_charges_e": {"C1": -0.62, "C4": -0.2, "C6": -0.14, "C7": -0.21, "C9": -0.18, "C11": -0.24, "C13": -0.18, "C15": -0.18, "O17": -1.08}, "work_function_eV": {"clean": 4.45, "with_it": 4.08}, "d_band_centre_of_the_bonded_atoms_when_clean_eV": -0.18, "largest_move_of_a_slab_atom_Å": 0.15, "wavenumbers_cm-1": "1507i 120 131 199 211 242 263 280 302 323 404 440 450 480 528 533 547 559 627 668 687 724 754 795 812 838 875 899 952 966 1028 1082 1092 1105 1155 1178 1251 1283 1304 1321 1342 1357 1397 1535 2426 2772 2861 2975 3060 3070 3082", "structure_Å": "C1 0.00 0.00 0.95; H2 -1.33 0.54 1.59; H3 0.44 -0.88 1.55; C4 1.00 1.10 1.04; H5 2.00 0.72 1.35; C6 0.82 2.50 1.44; C7 2.02 3.29 1.73; H8 2.91 2.72 2.06; C9 1.92 4.65 2.19; H10 2.72 5.07 2.80; C11 0.69 5.40 1.97; H12 0.57 6.30 2.60; C13 -0.53 4.64 1.64; H14 -1.47 4.99 2.06; C15 -0.44 3.23 1.34; H16 -1.36 2.66 1.43; O17 -2.54 0.78 1.59; Mo(s) 0.23 0.33 -1.36; Mo(s) -1.94 -0.51 0.04; Mo(s) 0.24 -2.31 0.04; Mo(s) 1.21 2.76 -0.69; Mo(s) 2.20 5.16 0.05; Mo(s) 0.20 6.98 0.08; Mo(s) -0.77 4.61 -0.72; Mo(s) -3.78 1.40 0.15"}}, "run_times": ["a search for a fragment's poses with the learned potential PET-MAD (82 atoms): 608 s on 16 vCPUs (AMD EPYC).", "a search for a step's saddles with the learned potential PET-MAD (83 atoms): 1,568 s on 16 vCPUs (Intel Xeon).", "rev-vdW-DF2 search for a saddle and its ends in our DFT code, with the learned potential PET-MAD choosing the steps (83 atoms): 672 s on 16 vCPUs (AMD EPYC).", "rev-vdW-DF2 relaxation of a slab in our DFT code (66 atoms): 29 s on 16 vCPUs (AMD EPYC).", "rev-vdW-DF2 single point on a slab in our DFT code, with a search for lower electronic states, 3 runs (66 to 83 atoms): 16 to 316 s each on 16 vCPUs (AMD EPYC).", "r²SCAN+rVV10 single point on a slab in our DFT code, with a search for lower electronic states, 2 runs (66 to 83 atoms): 117 to 163 s each on 16 vCPUs (AMD EPYC).", "optB88-vdW single point on a slab in our DFT code, with a search for lower electronic states, 2 runs (66 to 83 atoms): 36 to 50 s each on 16 vCPUs (AMD EPYC).", "RPBE single point on a slab in our DFT code, with a search for lower electronic states, 2 runs (66 to 83 atoms): 34 to 131 s each on 16 vCPUs (AMD EPYC, Intel Xeon).", "searches for saddles and their ends with a learned potential, and not DFT (83 atoms): 15 s on one shared H100.", "rev-vdW-DF2 force constants of an adsorbate by finite differences in our DFT code, 3 runs (83 atoms): 517 to 2,179 s each on 16 vCPUs (AMD EPYC, Intel Xeon)."]}